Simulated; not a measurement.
{"formula": "NdOBr", "space_group": "P4/nmm", "property": "Seebeck coefficient against doping and temperature", "of": {"carriers": "holes"}, "method": {"name": "Boltzmann equation at a constant relaxation time, on HSE06's bands without spin–orbit coupling, as our own script fitted them to its levels and r²SCAN's", "program": "Our DFT code and BoltzTraP2 26.3.1", "known_error": "In our only tests with gaps over 1 eV in r²SCAN, on three oxides and TiCoSb, whose gaps reach 2.2 eV, it fell short of all 14 measured coefficients, typically by a third. Those tests were with spin–orbit coupling. Our checks add no k-points between the lines that a note describes, so a value can occasionally be off by several times what they show, above all where many bands cross near an edge, as in a supercell."}, "notes": ["Each mass is that of one parabolic band with as many holes and the same conductivity or Seebeck coefficient.", "The values without an axis are for grains of all orientations side by side.", "While one sign of carrier conducts, the coefficient depends on how the relaxation time changes with energy, and not on its length. The second set of values has scattering in proportion to the density of states, which in doped crystals missed measurements by more, nearly always falling short, and sometimes had the wrong sign.", "Doping only moves the Fermi level in the static crystal's bands, which is crude at 10²¹ per cm³. Phonon drag and polarons are left out, and whether the crystal can be so doped or so heated isn't calculated.", "The remaining notes are on the crystal's structure and ground state.", "Nd is calculated as trivalent, with its 4f electrons held in the core, so their moment and levels are left out. Its PAW file is pslibrary's, regenerated with an added f projector that was set by agreement with VASP.", "The gap in r²SCAN is usually too narrow, but the 4f levels that are left out, above all Pr's and Tb's, can really lie inside a wide gap, and make the real one narrower still."], "caution": "Some of these results are doubtful; see the notes after them.", "values": {"net_doping_per_cm3": [1e+18, 1e+19, 1e+20, 1e+21], "seebeck_coefficient_microvolt_per_K": {"300 K": [616, 420, 239, 104], "600 K": [739, 541, 346, 167], "900 K": [796, 598, 401, 212]}, "seebeck_coefficient_with_scattering_by_density_of_states_microvolt_per_K": {"300 K": [513, 318, 147, 52], "600 K": [646, 449, 258, 109], "900 K": [718, 520, 325, 150]}, "seebeck_coefficient_by_axis_microvolt_per_K": {"a": {"300 K": [635, 438, 252, 110], "600 K": [750, 552, 356, 175], "900 K": [806, 607, 410, 219]}, "c": {"300 K": [592, 396, 221, 94], "600 K": [718, 520, 326, 151], "900 K": [778, 580, 383, 196]}}, "conductivity_over_relaxation_time_1e18_per_ohm_m_s": {"300 K": [0.016, 0.16, 1.6, 15], "600 K": [0.015, 0.15, 1.4, 14], "900 K": [0.013, 0.13, 1.3, 13]}, "conductivity_over_relaxation_time_by_axis_1e18_per_ohm_m_s": {"a": {"300 K": [0.014, 0.14, 1.4, 14], "600 K": [0.014, 0.14, 1.4, 14], "900 K": [0.013, 0.13, 1.3, 13]}, "c": {"300 K": [0.021, 0.21, 1.9, 16], "600 K": [0.016, 0.16, 1.6, 14], "900 K": [0.013, 0.13, 1.3, 12]}}, "fermi_level_below_the_valence_band_top_eV": {"300 K": [-0.11, -0.05, 0.02, 0.12], "600 K": [-0.29, -0.17, -0.05, 0.1], "900 K": [-0.51, -0.33, -0.15, 0.06]}, "conductivity_mass_in_electron_masses": {"300 K": [1.7, 1.7, 1.8, 1.9], "600 K": [1.9, 1.9, 1.9, 2.0], "900 K": [2.1, 2.1, 2.1, 2.2]}, "seebeck_mass_in_electron_masses": {"300 K": [2.6, 2.6, 2.9, 3.8], "600 K": [3.3, 3.3, 3.4, 3.6], "900 K": [3.5, 3.5, 3.5, 3.5]}, "highest_power_factor_over_relaxation_time_1e10_W_per_m_K2_s": {"300 K": 16, "600 K": 38, "900 K": 57}, "doping_at_that_power_factor_per_cm3": {"300 K": 1e+21, "600 K": 1e+21, "900 K": 1e+21}, "seebeck_coefficient_at_that_power_factor_microvolt_per_K": {"300 K": 104, "600 K": 167, "900 K": 212}, "gap_of_these_bands_eV": 5.64}, "structure": {"origin_choice": 2, "cell": {"a": 4.013, "c": 8.189}, "sites": [["Nd", "2c", 0.25, 0.25, 0.1462], ["O", "2a", 0.75, 0.25, 0], ["Br", "2c", 0.25, 0.25, 0.6584]], "relaxed_in": "r²SCAN", "starting_structure": "a measured one from the Crystallography Open Database"}, "ground_state": {"method": "r²SCAN", "program": "our DFT code", "energy_above_hull_meV_per_atom": 0, "magnetic_order_without_4f_moments": "none"}, "notes_on_the_results": {"notes": ["The bands are r²SCAN's, corrected by a fit to HSE06's own levels at 60 k-points. Near the edges the fit misses a point that is left out of it by about 6 meV, on average.", "The bands have a gap of 5.64 eV, against a gap of 4.96 eV in r²SCAN. The 4f electrons of Nd are held in the core. That leaves out their moments, which would scatter the carriers, and their levels, which may lie in the gap and trap them.", "Within 0.3 eV of their top, the valence bands have maxima at Γ (one valley) and at Γ (one valley, shared by 2 bands, 0.11 eV lower).", "These bands leave out spin–orbit coupling, which our DFT code can't give with the PAW files that we made to hold 4f in the core. It would change the coefficient wherever it splits or moves a band's edge. In VASP's r²SCAN, the bands have a gap of 4.84 eV with it, and a gap of 4.96 eV without.", "The sums count the calculated bands' states within 1.2 eV of the band edges, with BoltzTraP2's limit on the Fermi function's argument (fd._FD_XMAX) set to 60. For the second set, our script finds the mean squared velocity at each energy in bins of 0.005 meV, on up to eight randomly shifted k-meshes.", "BoltzTraP2 interpolated the bands from 506 k-points that symmetry leaves distinct, and misses further points near the edges by about 1 meV. The crystal's lattice planes lie up to 8.2 Å apart, so each k-point near a band edge was put on a line of 12 across the zone, at right angles to those planes. As a check, the sums were repeated with lines of half as many, and with a Fourier series that is smoother from one line to the next, each time with other random shifts. That changes the given tables of Seebeck coefficients and conductivities by 2% or less, with a coefficient's size taken as at least 86 μV/K and at most 500.", "The highest power factor is sought among the dopings of 10¹⁷ to 10²¹ per cm³ that give the coefficient the carriers' own sign, and leave the Fermi level within 0.5 eV of the gap. At 300, 600 and 900 K it is still rising at one of those limits.", "The remaining notes are on the crystal's structure and ground state.", "Its volume ends 7% larger and its cell's c ends 7% longer than in the measured structure from which it began, which is beyond the usual error."]}, "run_times": {"this_property": ["Our DFT code, r²SCAN single point with band energies, 4 runs (6 atoms, 64 k-points): from 7 s (bands at 46 k-points) to 10 s (bands at 40 k-points) on 4 vCPUs (AMD EPYC), summing to 33 s.", "Gaussian-process model of a hybrid's correction to the bands, 3 runs: 1 s each on 4 vCPUs (Intel Xeon), summing to 3 s.", "Our DFT code, HSE06 single point with band energies, 2 runs (6 atoms, 75 k-points, light settings): 1.8 min (bands at 20 k-points) and 1.8 min (bands at 28 k-points) on 16 vCPUs (AMD EPYC).", "Our DFT code, r²SCAN single point with band energies, 2 runs (6 atoms, 64 k-points, bands at 171 k-points): 12 to 13 s each on 16 vCPUs (Intel Xeon).", "BoltzTraP2, band interpolation and Boltzmann transport, 3 runs (6 atoms, 10 bands): from 19 s (321 irreducible k-points) to 26 s (506 irreducible k-points) on 4 vCPUs (AMD EPYC), summing to 65 s.", "BoltzTraP2, band interpolation and search for valleys (6 atoms, 10 bands, 170 irreducible k-points): 2 s on 4 vCPUs (AMD EPYC).", "Together these used 70 vCPU-minutes."]}}